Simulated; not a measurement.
{"formula": "NaNiO2", "space_group": "C2/m", "property": "the thermal expansion, the Grüneisen parameter, and the volume and bulk modulus when warm", "method": {"name": "quasi-harmonic phonons, starting from the crystal as relaxed in r²SCAN+U (U = 2.4 eV on Ni)", "program": "The DFT code; the learned potential PET-OMat", "settings": {"functional": "r2SCAN+U", "axes": false}, "run_in": "r²SCAN+U", "by_quantity": ["bulk modulus: r²SCAN+U, Reuss's bound at 300 K", "Grüneisen parameter: r²SCAN+U, quasi-harmonic to first order, at 300 K", "heat capacity: r²SCAN+U, quasi-harmonic to first order, at constant pressure, with the electrons' part, if any, at 300 K", "linear thermal expansion: r²SCAN+U, quasi-harmonic to first order, at 300 K; a mean over directions", "mean linear thermal expansion: r²SCAN+U, quasi-harmonic to first order; a mean over directions"], "in_general": "Phonons at a few wavevectors are calculated with the crystal pulled and pushed, after relaxing it in the chosen functional. Grüneisen's relation gives the expansion, at the volume of 0 K. Further anharmonicity and magnetic disorder are left out. For 50 simple crystals at 300 K, PBEsol and r²SCAN were typically 5–10% off measurement, and one time in ten a quarter off (Adachi, 2009; Corruccini and Gniewek, 1961; others). The DFT code gives the forces and stresses. Our own scripts take the compliance and the phonons by finite differences, and sum over the modes. Learned potentials, on structures that they relaxed, usually guide the choice of wavevectors and swelling.", "caveats": ["Learned potentials only chose its wavevectors and screened its stability.", "Here the full approximation takes each frequency as a straight line in the strain. In our test on seven cubic crystals, a fifth to a third of its rise over the first-order value came from that simplification.", "This first-order formula was chosen here over the full quasi-harmonic one because it matched measured expansions better, and this crystal may have been among those compared."]}, "values": {"mean_linear_thermal_expansion_at_300_K_by_r²SCAN+U_in_10⁻⁶/K": 13.5, "mean_linear_thermal_expansion_from_300_to_1000_K_by_r²SCAN+U_in_10⁻⁶/K": 15.5, "mean_Grüneisen_parameter_at_300_K_by_r²SCAN+U": 1.45, "thermal_pressure_coefficient_at_300_K_by_r²SCAN+U_in_MPa/K": 4.72, "Reuss_bulk_modulus_at_300_K_by_r²SCAN+U_in_GPa": "112.9 (and 122.4 at 0 K without vibrations)", "heat_capacity_at_constant_pressure_at_300_K_by_r²SCAN+U_in_J/(K·mol_of_atoms)": 19.8, "volume_at_300_K_with_vibrations_by_r²SCAN+U_in_Å³_per_atom": "10.01 (and 9.83 without them)", "mean_linear_thermal_expansion_at_300_K_in_the_full_quasi-harmonic_approximation_by_r²SCAN+U_in_10⁻⁶/K": 14.4, "share_of_the_positive_part_of_the_expansion_at_300_K_that_modes_with_a_negative_Grüneisen_parameter_cancel_by_r²SCAN+U_in_%": 0}, "structure": {"cell": {"a": 5.338, "b": 2.831, "c": 5.572, "beta": 110.92}, "sites": [["Na", "2a", 0, 0, 0], ["Ni", "2d", 0, 0.5, 0.5], ["O", "4i", 0.2136, 0, 0.6975]], "relaxed_in": "r²SCAN+U (U = 2.4 eV on Ni)", "starting_structure": "a measured one from the Crystallography Open Database"}, "notes_on_the_results": {"notes": ["Thermal expansion, quasi-harmonic to first order, in the DFT code with r²SCAN+U. The phonons are frozen waves at 10 special wavevectors, in supercells of up to 24 atoms, with the crystal pulled and pushed by up to 0.8%. As a check, a set that samples the zone more coarsely (4 special wavevectors, in supercells of up to 16 atoms) gives a mean coefficient of 13.6 × 10⁻⁶/K and a mean Grüneisen parameter of 1.47. Both sets were chosen by the learned potential PET-OMat, which gives 19.3 × 10⁻⁶/K for the mean coefficient, on a structure that the potential relaxed and DFT didn't.", "At 300 K the mean linear coefficient is 13.5 × 10⁻⁶/K. The mean coefficient is 5.3 at 100 K, 11.0 at 200 K, 14.7 at 400 K, 15.3 at 500 K, 15.8 at 700 K and 16.2 at 1000 K, and averages 15.5 from 300 to 1000 K. By 1300 K its mean length has changed by over 1.7%, beyond which this first-order theory isn't trusted. At face value, and if the crystal stays solid, it gives 16.3 at 1300 K. The modes and the stiffness are kept as at 0 K, so a real crystal's coefficient usually rises further when hot.", "At 300 K the coefficient is the mean Grüneisen parameter, 1.45, times the heat capacity, 3.25 J/(K cm³), over three times the bulk modulus, 116.5 GPa by Reuss's bound, all at the volume that zero-point motion gives at 0 K. The first two multiply to the thermal pressure coefficient, by which the pressure rises at fixed volume: 4.72 MPa/K. The full quasi-harmonic approximation, which lets the crystal soften as it swells, gives 14.4 × 10⁻⁶/K, and in insulators tends to overshoot. Here the full approximation takes each frequency as a straight line in the strain. In our test on seven cubic crystals, a fifth to a third of its rise over the first-order value came from that simplification.", "The lowest third of the modes, at 190 cm⁻¹ on average and with 46% of their kinetic energy on Na, have a Grüneisen parameter of 1.72, and add 6.3 × 10⁻⁶/K to the mean coefficient. For the middle third (327 cm⁻¹, 52% on O) those are 1.55 and 5.0, and for the highest (536 cm⁻¹, 84% on O) 0.90 and 2.1. In the coarser set of wavevectors the parameters differ from these by up to 0.14, and the frequencies by up to 2%. No mode at these wavevectors has a negative Grüneisen parameter.", "Zero-point motion changes the static crystal's volume by +1.10%, and warming to 300 K by a further +0.68%, which makes 10.01 Å³ per atom. That takes the bulk modulus from the static crystal's 122.4 GPa to 112.9. The heat capacity at 300 K is 19.5 J/(K·mol of atoms) at constant volume, and 19.8 at constant pressure.", "The calculated modes' frequencies follow, in cm⁻¹ at the volume of 0 K, with each one's Grüneisen parameter under an even pressure in brackets. At q = (1/3, 0, 0), which stands for 7.4% of the zone: 87 (2.17), 98 (1.11), 137 (2.24), 185 (1.97), 214 (2.32), 274 (2.44), 344 (1.87), 420 (0.60), 428 (1.17), 543 (0.98), 565 (0.88), 637 (0.74). At q = (1/3, 0, 1/3), which stands for 7.4% of the zone: 121 (1.23), 131 (2.01), 145 (1.25), 171 (2.06), 216 (2.19), 270 (2.12), 316 (2.63), 417 (0.57), 432 (1.10), 545 (0.99), 562 (0.91), 637 (0.71). At q = (1/3, 0, −1/3), which stands for 7.4% of the zone: 86 (0.40), 91 (0.74), 138 (3.20), 197 (2.27), 217 (1.76), 282 (2.18), 336 (2.30), 415 (0.49), 465 (1.14), 544 (1.00), 561 (0.83), 611 (0.71). At q = (1, 0, −1/3), which stands for 7.4% of the zone: 177 (1.37), 189 (3.21), 210 (1.13), 218 (1.68), 259 (2.16), 297 (1.19), 329 (2.44), 404 (0.54), 451 (0.97), 550 (1.02), 572 (0.88), 600 (0.76). At the zone-boundary point q = (1, 0, 0), which stands for 3.7% of the zone: 171 (1.09), 181 (3.79), 190 (0.51), 221 (1.59), 272 (2.35), 309 (2.28), 309 (1.73), 396 (0.38), 456 (1.04), 553 (1.04), 573 (0.84), 602 (0.77). At q = (0, 1/3, 0), which stands for 7.4% of the zone: 144 (0.53), 183 (1.85), 209 (1.36), 256 (1.31), 258 (1.96), 302 (2.80), 304 (0.71), 377 (1.67), 481 (0.72), 522 (0.96), 542 (0.97), 616 (0.83). At q = (0, 1/3, 1/3), which stands for 14.8% of the zone: 160 (0.75), 184 (1.72), 206 (0.88), 232 (1.59), 266 (1.89), 296 (2.31), 315 (1.19), 378 (1.83), 503 (0.76), 520 (0.96), 537 (0.93), 598 (0.86). At q = (2/3, 1/3, −1/3), which stands for 14.8% of the zone: 184 (2.86), 218 (1.21), 227 (2.13), 261 (1.22), 276 (1.23), 336 (1.19), 355 (1.47), 381 (1.55), 460 (0.71), 526 (0.96), 543 (0.94), 581 (0.93). At q = (2/3, 1/3, 0), which stands for 14.8% of the zone: 177 (2.80), 216 (1.02), 238 (2.12), 246 (1.23), 284 (1.32), 344 (1.16), 351 (1.70), 383 (1.44), 472 (0.70), 523 (0.97), 542 (0.93), 571 (0.96). At q = (2/3, 1/3, −2/3), which stands for 14.8% of the zone: 186 (2.45), 213 (1.74), 232 (1.99), 241 (1.09), 283 (1.20), 340 (1.00), 360 (1.97), 377 (1.27), 461 (0.74), 522 (0.96), 549 (0.95), 578 (0.91). Here q is in the reciprocal axes of the conventional cell.", "In DFT the crystal is stable at the wavevectors that were calculated, near the volume that zero-point motion gives it, and hasn't been tested elsewhere. It is stable throughout the zone in the learned potential PET-OMat, on a structure that the potential relaxed and DFT didn't. Left out are defects, melting and other changes of phase, and any anharmonicity beyond the modes' shift with strain. The spins keep their order at 0 K, so what its loss does to the volume, which makes Invar and other magnets shrink, is left out too."]}, "run_times": {"this_calculation": ["The learned potential PET-OMat, relaxation, and quasi-harmonic phonons in supercells (4-atom unit cell): 24 s on 4 vCPUs (AMD EPYC).", "r²SCAN+U single point, 146 runs (spin-polarised): from 6 s (8 atoms, 672 k-points) to 4.4 min (24 atoms, 256 k-points) on 16 vCPUs, summing to 3.0 h.", "Together these used 48 vCPU-hours."]}}